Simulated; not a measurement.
{"formula": "Ni13Ga9", "space_group": "C2/m", "property": "plasma frequency and Fermi velocity", "method": {"name": "r²SCAN", "program": "The DFT code and BoltzTraP2 26.3.1", "known_error": "In our tests on 28 metals, its plasma frequencies missed the measured ones by 13% in the median and were mostly too high, most of all in the magnets Fe and FeSn, at 1.7 and 2.6 times the measured."}, "notes": ["BoltzTraP2 interpolated the bands from 576 irreducible k-points. The sums over the Fermi surface are at 300 K, without spin–orbit coupling. The plasma frequency is Drude's, unscreened. All electrons are taken to have one mean free path λ, which isn't calculated. Correlations that make electrons heavier are left out."], "values": {"plasma_frequency_eV": 3.02, "rms_fermi_velocity_1e5_m_per_s": 2.99, "resistivity_times_mean_free_path_1e-16_ohm_m2": 17.5, "lowest_plasma_frequency_eV": 2.31, "highest_plasma_frequency_eV": 3.52, "resistivity_times_mean_free_path_along_best_axis_1e-16_ohm_m2": 13.2, "resistivity_times_mean_free_path_along_worst_axis_1e-16_ohm_m2": 27.0}, "structure": {"cell": {"a": 9.837, "b": 7.812, "c": 8.392, "beta": 125.36}, "sites": [["Ni", "2a", 0, 0, 0], ["Ni", "4f", 0.25, 0.25, 0.5], ["Ni", "4h", 0, 0.2602, 0.5], ["Ni", "4i", 0.2586, 0, 0.0135], ["Ni", "4i", 0.4465, 0, 0.6788], ["Ni", "8j", 0.1953, 0.261, 0.1615], ["Ga", "2b", 0, 0.5, 0], ["Ga", "4i", 0.1697, 0, 0.6157], ["Ga", "4i", 0.293, 0, 0.3336], ["Ga", "8j", 0.0408, 0.2123, 0.8105]], "relaxed_in": "r²SCAN", "starting_structure": "a measured one from the Crystallography Open Database"}, "ground_state": {"method": "r²SCAN", "program": "dft", "energy_above_hull_meV_per_atom": 0, "magnetic_order": "none"}, "notes_on_the_results": {"notes": ["The plasma frequency is 3.52 eV at 2° from the normal to the ab plane, 3.09 along b and 2.31 at 2° from a, with a root mean square of 3.02. On their own k-mesh, these sums have 0.46 states per eV and atom at the Fermi level.", "The resistivity times λ is 13.2 × 10⁻¹⁶ Ω m² normal to the ab plane, 17.0 along b and 27.0 along a, with a harmonic mean of 17.5."]}, "run_times": {"this_property": ["r²SCAN single point with band energies, 5 runs (22 atoms, 175 k-points): from 38 s (bands at 89 k-points) to 63 s (bands at 576 k-points) on 16 vCPUs (AMD EPYC), summing to 4.1 min.", "BoltzTraP2, band interpolation and Boltzmann transport, 3 runs (22 atoms, 10 bands): from 5 s (89 irreducible k-points) to 7 s (576 irreducible k-points) on 4 vCPUs (AMD EPYC), summing to 17 s.", "Together these used 66 vCPU-minutes."]}}